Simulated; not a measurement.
{"formula": "LaNiC2", "space_group": "Amm2", "property": "relaxed structure and ground state", "method": {"name": "vdW-DF-cx", "program": "VASP 6.6.1", "in_general": "The crystal is relaxed with density functional theory in VASP, a plane-wave PAW code, using vdW-DF-cx, a nonlocal van der Waals functional, with spin. DFT starts from a learned potential's guess (PET-MAD or PET-OMat) where that lies near the starting structure, and from the starting structure too where the guess goes far. A few collinear magnetic orders are tried wherever a moment survives, and the relaxation keeps the starting symmetry unless such an order lowers it. All this is at 0 K, for perfectly ordered crystals, without zero-point energy, spin–orbit coupling or a Hubbard U. VASP gives the energies, forces and stresses, and our own optimiser moves the atoms and the cell, with the stress corrected for the finite cutoff."}, "structure": {"cell": {"a": 3.943, "b": 4.538, "c": 6.079}, "sites": [["La", "2a", 0, 0, 0], ["Ni", "2b", 0.5, 0, 0.3886], ["C", "4e", 0.5, 0.1508, 0.6986]], "relaxed_in": "vdW-DF-cx", "starting_structure": "a calculated one from the Materials Project", "before_relaxation": {"space_group": "Amm2", "cell": {"a": 3.997, "b": 4.539, "c": 6.119}, "sites": [["La", "2a", 0, 0, 0], ["Ni", "2b", 0.5, 0, 0.389], ["C", "4e", 0.5, 0.1496, 0.6991]]}}, "values": {"volume_Å3_per_atom": 13.6, "density_g_per_cm3": 6.77, "formation_energy_eV_per_atom": -0.331, "band_gap_eV": 0.0, "magnetic_order": "none"}, "notes_on_the_results": {"notes": ["Relaxed LaNiC₂: space group Amm2, 4 atoms in the primitive cell, 13.60 Å³ per atom, 6.77 g/cm³", "Neighbours: La has 8 C (4 at 2.78 and 4 at 2.80 Å), 6 Ni at 3.08 Å and 4 La at 3.79 Å. Ni has 4 C (2 at 1.96 and 2 at 2.01 Å) and 6 La at 3.08 Å. C has 1 C at 1.37 Å, 2 Ni at 1.96 and 2.01 Å and 4 La (2 at 2.78 and 2 at 2.80 Å). The shortest Ni–Ni distance is 3.79 Å.", "Formation energy: −0.331 eV per atom, from double hcp La (space group P6_3/mmc), ferromagnetic fcc Ni (space group Fm-3m) and graphite (space group P6_3/mmc).", "Magnetism: no moments. No lower state came from starting with parallel or opposed spins.", "Band gap (vdW-DF-cx): none, so it is a metal. The density of states at the Fermi level, averaged over about 0.1 eV, is 0.55 per eV per atom."]}, "run_times": {"this_calculation": ["VASP, vdW-DF-cx single point, 11 runs (light settings): from 34 s (4 atoms, 480 k-points) to 2.0 min (8 atoms, 196 k-points, spin-polarised) on 16 vCPUs, summing to 14 min.", "The learned potential PET-OMat, finite-difference Hessian to precondition DFT's relaxation, 2 runs (4 atoms): 9 s each on 4 vCPUs (AMD EPYC).", "VASP, vdW-DF-cx relaxation, 2 runs (4 atoms): 4.0 min (384 k-points, 4 steps) and 5.4 min (2,016 k-points, 3 steps) on 16 vCPUs (Intel Xeon).", "VASP, vdW-DF-cx single point with band energies (4 atoms, 810 k-points, bands at 312 k-points): 76 s on 16 vCPUs (AMD EPYC).", "Together these used 6.6 vCPU-hours."]}}